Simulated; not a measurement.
{"formula": "BiGaO3", "space_group": "Cm", "property": "piezoelectric response", "method": {"name": "r²SCAN, from the Berry phases and stresses of strained cells, the Born charges and the vibrations at Γ, at 0 K", "program": "dft", "known_error": "In our tests of r²SCAN on three crystals like wurtzite, d₃₃ was 2 to 20% from the measured one, and a soft crystal's coefficients, or those whose electrons' and atoms' parts largely cancel, can be much further off."}, "notes": ["The coefficients are the independent ones of one domain, in Voigt's notation, with x along a and y in the plane of a and b. e is for a held strain, and d for a free crystal. Both change sign in the inverted crystal.", "The values leave out spin–orbit coupling.", "The remaining notes are on the crystal's structure and ground state.", "With spin–orbit coupling a gap in r²SCAN is usually too narrow, so it needn't be nearer the real one than the gap without."], "caution": "The crystal's structure or ground state is in some doubt; see the notes after the results.", "values": {"largest_longitudinal_e_C_per_m2": null, "largest_longitudinal_d_pC_per_N": null, "largest_shear_d_pC_per_N": null, "size_of_hydrostatic_d_pC_per_N": null, "largest_longitudinal_g_mV_m_per_N": null, "largest_thickness_coupling_k2_percent": null, "largest_shear_thickness_coupling_k2_percent": null, "largest_clamped_film_e31f_C_per_m2": null, "largest_harvesting_figure_GPa": null, "e_C_per_m2": null, "d_pC_per_N": null}, "structure": {"cell": {"a": 5.256, "b": 5.232, "c": 4.744, "beta": 92.81}, "sites": [["Bi", "2a", 0, 0, 0], ["Ga", "2a", 0.4519, 0, 0.5629], ["O", "2a", 0.4249, 0, 0.178], ["O", "4b", 0.1993, 0.247, 0.6998]], "relaxed_in": "r²SCAN", "starting_structure": "a calculated one from the Open Quantum Materials Database"}, "ground_state": {"method": "r²SCAN", "program": "dft", "energy_above_hull_meV_per_atom": 28, "magnetic_order": "none"}, "notes_on_the_results": {"notes": ["No reliable coefficients were found. With the atoms free, the lowest eigenvalue of the elastic constants, which counts a shear's constant twice, is −8.8 GPa. That rests on the vibration at 89 cm⁻¹, a small error in which would change it greatly, so the calculation can't tell whether the crystal is mechanically stable. The lowest eigenvalue belongs to a strain in the proportions ε₄ = −0.9, ε₆ = 1, with x along a and y in the plane of a and b. What the strained cells gave in r²SCAN follows. Those numbers are for a cell that is held in this shape, and don't count as results. Elastic constants, with the atoms free and no field: C₁₁ = 237, C₁₂ = 30.0, C₁₃ = 59.0, C₂₂ = 261, C₂₃ = 60.4, C₃₃ = 121, C₄₄ = 27.7, C₅₅ = 68.6, C₆₆ = 23.5, C₁₅ = 32.7, C₂₅ = 24.6, C₃₅ = 27.5 and C₄₆ = 30.0 GPa. Piezoelectric stress coefficients, with x along a and y in the plane of a and b: e₁₁ = 3.91, e₁₂ = 2.91, e₁₃ = 0.44, e₁₅ = −0.98, e₂₄ = −4.17, e₂₆ = 2.90, e₃₁ = 0.51, e₃₂ = 0.04, e₃₃ = −1.54 and e₃₅ = −0.26 C/m².", "The remaining notes are on the crystal's structure and ground state.", "The crystal's relaxation moved far from the starting structure.", "Another structure of this formula, a measured one (COD 4002370) in space group Pcca, lies 13 meV per atom below the crystal.", "Without spin–orbit coupling, a wide gap in r²SCAN of an oxide of Bi is typically within about 10% of the measured edge of absorption."]}, "run_times": {"this_property": ["r²SCAN DFPT Γ-point phonons, permittivity and Born charges with their ground state (5 atoms, 144 k-points, further k-points of its own for the field's response): 10 s on 16 vCPUs (AMD EPYC).", "r²SCAN single point with Berry-phase polarisation, 9 runs (5 atoms, 294 k-points): 6 to 20 s each on 4 vCPUs, summing to 1.9 min.", "Together these used 10 vCPU-minutes."]}}